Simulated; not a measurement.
{"formula": "Y4RuPd2", "space_group": "R-3m", "property": "Mössbauer parameters", "of": {"nucleus": "99Ru"}, "method": {"name": "r²SCAN", "program": "dft", "known_error": "In our tests its isomer shifts missed 11 measured ones by 0.06 mm/s on average, of a range of 1.9."}, "notes": ["The parameters are for atoms at rest. Velocities are for the γ ray of 89.4 keV. The coupling is eQVzz, for the excited level's tabulated quadrupole moment Q of +231 mb (Stone, IAEA, INDC(NDS)-0833, 2021).", "The isomer shift is against Ru metal, from the density at the nucleus by a straight line that is fitted to the measured shifts of 11 sites. Four of those are complex ions, which we calculated in salts of our own choice. We haven't compared this nucleus's calculated couplings with measured ones."], "caution": "Some of these results are doubtful; see the notes after them.", "structure": {"cell": {"a": 4.864, "c": 24.065}, "sites": [["Y", "6c", 0, 0, 0.1223], ["Y", "6c", 0, 0, 0.3734], ["Ru", "3a", 0, 0, 0], ["Pd", "6c", 0, 0, 0.2504]], "relaxed_in": "r²SCAN", "starting_structure": "a calculated one from the Alexandria database"}, "values": {"sites": {"Ru": {"isomer_shift_mm_per_s": -0.04, "quadrupole_coupling_mm_per_s": 0.11, "Vzz_1e21_V_per_m2": 1.44, "asymmetry": 0, "Vzz_axis": "along c (towards a neighbouring Y)"}}}, "ground_state": {"method": "r²SCAN", "program": "dft", "energy_above_hull_meV_per_atom": 62, "magnetic_order": "none"}, "notes_on_the_results": {"notes": ["At Ru, a coarser mesh of k-points changes the quadrupole coupling by 0.01 mm/s.", "By Löwdin's projections, Ru's d orbitals hold 7.61 electrons, and dxy + dx²−y² − (dxz + dyz)/2 − dz² is +0.05, with z along the axis of Vzz. These counts move charge from anions to cations, so they compare only between sites with like neighbours, and to about 0.03 electron. A positive imbalance makes Vzz more positive, but uneven p orbitals, which aren't counted, often outweigh it."]}, "run_times": {"this_property": ["r²SCAN single point with electric field gradients (7 atoms, 2,916 k-points): 13 s on 16 vCPUs (AMD EPYC).", "r²SCAN single point with electric field gradients (7 atoms, 1,323 k-points): 19 s on 4 vCPUs (AMD EPYC).", "r²SCAN single point (7 atoms, 500 k-points): 13 s on 4 vCPUs (AMD EPYC).", "Together these used 5.6 vCPU-minutes."]}}